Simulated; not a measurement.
{"title": "HF replacing H on (*C)₃SiH, on 4H-SiC(0001), with one H on each top Si atom", "sort": "exchange of an end group", "process": "chemical etching, by neutral molecules or atoms in a vacuum, with no ions, light or solvent", "equation": "(*C)₃SiH + HF(g) → (*C)₃SiF + H₂(g)", "notation": "A star marks an atom that is bound to the rest of the solid, a dot a dangling bond, and (g) one molecule or atom in the gas.", "surface": "4H-SiC(0001), with one H on each top Si atom.", "molecules": ["HF, hydrogen fluoride"], "series": [{"series": "A molecule breaks one of a surface atom's bonds (the proton's relay: none; the surface: 4H-SiC(0001), with one H on each top Si atom; the site: 1; the bond: to H; the atom's end groups: H; the atom's bonds to the solid: 3)", "what_changes": "the etchant", "here": "HF"}, {"series": "A molecule breaks one of a surface atom's bonds (the etchant: HF; the surface: 4H-SiC(0001), with one H on each top Si atom; the site: 1; the bond: to H; the atom's end groups: H; the atom's bonds to the solid: 3)", "what_changes": "the proton's relay", "here": "none"}, {"series": "A molecule breaks one of a surface atom's bonds (the etchant: HF; the proton's relay: none; the atom's end groups: H; the atom's bonds to the solid: 3; the kind of bond: an end group's)", "what_changes": "the surface and its site", "here": "4H-SiC(0001), with one H on each top Si atom; site 1; (*C)₃SiH; bond to H"}], "method": {"slab": "The slab was cut from the bulk crystal, with 4 bilayers and an H-capped back. The lowest bilayer and its H are held. For this record DFT relaxed all but the 36 held atoms of the slab's 120 (Si₄₈C₄₈H₂₄), in a periodic cell of 10.65 by 10.65 Å at 120° (0.98 nm²) that is 27.5 Å high. The cell's sides and the held atoms' places were set beforehand, with our DFT code, another plane-wave PAW code.", "dft": "Plane-wave PAW DFT in VASP 6.6.1, with a cutoff of 500 eV, the Γ point alone, Gaussian smearing of 0.01 eV and a dipole correction. Each gas is one molecule in a box, at the same cutoff. The PAW datasets are VASP's C_GW_new, F_GW_new, H_GW and Si, whose projectors are applied in real space on slabs. Structures were converged on r²SCAN+rVV10's own forces, to 0.03 eV/Å unless a doubt says otherwise, by our optimiser, in which a learned potential only chooses the next point. Each energy is then a single point from a fresh start, with its total moment held at a whole number. Where a closed shell on a slab had orbitals that polarise easily, or a narrow gap, a start with opposed moments was tried too, and a triplet if that won, if the gap was narrow or, in r²SCAN+rVV10, if one atom had filled and empty levels close together. A molecule with a small gap was tried at other total moments. Other methods began from r²SCAN+rVV10's moments, and on a slab kept an open shell's total. The lowest state is given, and that search can miss a lower one. The values in HSE06-D3(BJ), rev-vdW-DF2 and RPBE are such single points on r²SCAN+rVV10's structures, and not those methods' own minima or saddles. RPBE has no dispersion term, so can put a state that dispersion binds, as it does a large adsorbed molecule, far too high. Short launches in RPBE start each run, seed its spins, and print the charges of r²SCAN+rVV10's orbitals, which they then hold still. Their energies and forces, of which VASP can warn, aren't used. HSE06's exact exchange is on VASP's coarser grid (PRECFOCK = Fast), which by an estimate puts about 1% of such cases off by 0.02 to 0.05 eV, or over 10% of a small value.", "search": "Paths were searched with the potential PET-MAD (PET-MAD-S 1.6, learned from r²SCAN without spin), with D3(BJ) added. From 1 choice of reacting atoms it relaxed 110 poses with the bonds half made, tried to climb from 16 of them to saddles, and drove the bonds from 10 other starts, and found 26 paths, repeats included. 4 of the lowest paths were then tried in DFT. The record gives one that runs downhill from the gas if there is one, and otherwise the lowest, preferring those without side reactions. Each saddle has a negative curvature in DFT, and was followed down on both sides. A lower path, or another reaction altogether, may exist. Any barrier between the gas and the path's start wasn't searched for in DFT. Beside those counts, a second search from 36 new starts, with another learned potential, offered DFT two further paths. The lowest product was also sought by a second search, from new starts.", "clusters": "A value “on a cluster” is the slab's in HSE06-D3(BJ), plus the named method's less HSE06-D3(BJ)'s on C3H11FSi, which is cut from each structure around the reacting atoms, with H on its 9 cut bonds. A gas is its own cluster. Those runs are PySCF's, all-electron and scalar-relativistic (X2C), with density fitting and no counterpoise correction. The functionals are in x2c-TZVPPall with added diffuse functions, and the VV10 and rVV10 terms are evaluated on densities that were converged without them. CCSD(T) is on restricted Hartree–Fock orbitals in x2c-TZVPPall, with a frozen core, and without the empty natural orbitals that MP2 and HSE06 hardly fill. MP2 adds those orbitals and the step to x2c-QZVPPall with diffuse functions, without extrapolating. Whatever the cluster leaves out, such as most of a molecule's binding by dispersion, stays the hybrid's. As a test of the cut, the change from r²SCAN+rVV10 to HSE06-D3(BJ) in the barrier differs by 0.01 eV between cluster and slab, or 1% of that value. In six steps of deposition, ωB97M-V's values on a cluster lay a mean 0.07 eV (6%) from its values on the whole slab in our DFT code, mostly binding more, and 0.19 eV (25%) for one adsorption.", "zero_point_terms": "They are harmonic, from the vibrations of 7 atoms at and around the reacting bonds, with all the others held. DFT's are from central differences of 0.03 Å, which soften the turning of an X–H, so that a free H₂'s or HF's reads up to about 200i cm⁻¹. "}, "known_errors": ["Where 17 saddles from the same search were set against experiments, mostly for small molecules on silicon and metals, r²SCAN+rVV10's energy from the gas was off by 0.38 eV on average (70% of their mean size), and too low in 16. Against seven measured activation energies of eliminations from silanes, halodisilanes and germanes in the gas, r²SCAN+rVV10 with zero-point terms was off by 0.18 eV on average (8%), and missed our mark on the changes between like reactions (0.28 eV off, or about 100% of their mean size). On those molecules ωB97M-V (7%) and CCSD(T) (5%) met our marks. The highest step of one atom's removal didn't predict the measured activation energies of eight whole etches of Si and SiO₂, and missed our mark. Three of those, all by halogens or their atoms, had a stage for which no path to a stable product was found, and the other five were off by 0.8 eV on average (about 80%). These checks, and any counts of repeated searches, are from calculations in our DFT code, another code. The quickest 26 of 28 steps that were searched afresh in both codes had the same sort of outcome, though in one a search found only a part of the path. Their r²SCAN+rVV10 barriers and other energies differed by a mean 0.018 eV (under 2%), and by at most 0.05 eV but for two reaction energies (0.13 and 0.28 eV), whose searches probably found different products. The other 2 weren't compared.", "In a random 44 steps with a whole barrier, a harder search from another seed moved that by a mean 0.04 eV (3%), and lowered no highest saddle by over 0.05 eV, but in two it found only a barrier 0.3 or 0.5 eV (5 or 48%) higher. Of eight with a partial or stray path, it lowered one by 1.05 eV (75% of those barriers' mean). Of 11 with no barrier, it gave a saddle in one. ", "Energies are electronic ones, extrapolated to no smearing, with no zero-point, thermal or entropy terms and no spin–orbit coupling. They hold for this slab and coverage, and the slab's size wasn't varied for this case."], "reacting_bonds": {"mechanism_searched": "The reacting Si atom gains F, and the H atom from which it parts gains H.", "site_and_mechanism": "directly", "bonds_to_form": ["Si85–F121", "H109–H122"], "bonds_to_break": ["F121–H122", "Si85–H109"]}, "outcome": "One saddle was found on the path.", "values": [{"quantity": "barrier", "definition": "The energy of the saddle less that of the path's start.", "eV": {"r²SCAN+rVV10": 1.47, "CCSD(T) on a cluster": 1.76, "HSE06-D3(BJ)": 1.62, "rev-vdW-DF2": 1.42, "RPBE": 1.74, "ωB97M-V on a cluster": 1.62}, "agreement": "The slab's 3 methods with dispersion span 0.20 eV, or 14% of r²SCAN+rVV10's value.", "zero_point_term_to_add_eV": {"r²SCAN+rVV10": -0.06}}, {"quantity": "saddle's energy from the gas", "definition": "The energy of the saddle less that of the reactants apart. It's negative where the saddle lies below the gas's level.", "eV": {"r²SCAN+rVV10": 1.35, "CCSD(T) on a cluster": 1.69, "HSE06-D3(BJ)": 1.5, "rev-vdW-DF2": 1.32, "RPBE": 1.75, "ωB97M-V on a cluster": 1.53}, "agreement": "The slab's 3 methods with dispersion agree on the sign, and span 0.18 eV, or 13% of r²SCAN+rVV10's value. RPBE, without dispersion, has the same sign as r²SCAN+rVV10.", "zero_point_term_to_add_eV": {"r²SCAN+rVV10": -0.04}}, {"quantity": "reverse barrier", "definition": "The energy of the saddle less that of the path's end.", "eV": {"r²SCAN+rVV10": 2.76, "CCSD(T) on a cluster": 3.0, "HSE06-D3(BJ)": 2.73, "rev-vdW-DF2": 2.63, "RPBE": 2.88, "ωB97M-V on a cluster": 2.86}, "agreement": "The slab's 3 methods with dispersion span 0.13 eV, or 5% of r²SCAN+rVV10's value.", "zero_point_term_to_add_eV": {"r²SCAN+rVV10": 0.09}}, {"quantity": "adsorption energy", "definition": "The energy of the path's start less that of the reactants apart. It's negative where the gas binds, before it reacts. Only places near the reacting sites were searched.", "eV": {"r²SCAN+rVV10": -0.12, "CCSD(T) on a cluster": -0.08, "HSE06-D3(BJ)": -0.12, "rev-vdW-DF2": -0.11, "RPBE": 0.01, "ωB97M-V on a cluster": -0.1}, "agreement": "The slab's 3 methods with dispersion agree on the sign, and span 0.01 eV, or 8% of r²SCAN+rVV10's value.", "zero_point_term_to_add_eV": {"r²SCAN+rVV10": 0.03}}, {"quantity": "reaction energy", "definition": "The energy of the products apart less that of the reactants apart. It's negative where the step releases energy. The surface after was relaxed from this path's end, and may not be in its lowest form.", "eV": {"r²SCAN+rVV10": -1.39, "CCSD(T) on a cluster": -1.27, "HSE06-D3(BJ)": -1.18, "rev-vdW-DF2": -1.28, "RPBE": -1.12, "ωB97M-V on a cluster": -1.29}, "agreement": "The slab's 3 methods with dispersion agree on the sign, and span 0.21 eV, or 15% of r²SCAN+rVV10's value. RPBE, without dispersion, has the same sign as r²SCAN+rVV10.", "zero_point_term_to_add_eV": {"r²SCAN+rVV10": -0.13}}, {"quantity": "reaction energy before anything leaves", "definition": "The energy of the path's end less that of the reactants apart.", "eV": {"r²SCAN+rVV10": -1.41, "CCSD(T) on a cluster": -1.32, "HSE06-D3(BJ)": -1.23, "rev-vdW-DF2": -1.32, "RPBE": -1.14, "ωB97M-V on a cluster": -1.33}, "agreement": "The slab's 3 methods with dispersion agree on the sign, and span 0.18 eV, or 13% of r²SCAN+rVV10's value. RPBE, without dispersion, has the same sign as r²SCAN+rVV10.", "zero_point_term_to_add_eV": {"r²SCAN+rVV10": -0.13}}, {"quantity": "desorption energy of what leaves", "definition": "The energy of the products apart less that of the path's end. It includes the surface's relaxation afterwards, and no barrier to it was searched for.", "eV": {"r²SCAN+rVV10": 0.03, "CCSD(T) on a cluster": 0.04, "HSE06-D3(BJ)": 0.05, "rev-vdW-DF2": 0.04, "RPBE": 0.01, "ωB97M-V on a cluster": 0.04}, "agreement": "The slab's 3 methods with dispersion agree on the sign, and span 0.02 eV.", "zero_point_term_to_add_eV": {"r²SCAN+rVV10": 0.0}}], "rate_constants": {"about": "log₁₀ of rates in s⁻¹ over one saddle at one site, by harmonic transition-state theory. Each takes its method's energies, and r²SCAN+rVV10's quantum vibrations of the atoms that the zero-point terms cover, with those under 50 cm⁻¹ raised to that. The spread is that of the methods with dispersion. It isn't the whole error, since tunnelling, other paths, anharmonic motion and the other atoms' entropy are left out. None is given where a barrier is too low for the theory, or from a molecule that the method binds by under 3kT. They haven't been checked against measurements, and aren't rates of growth or etching.", "tables": [{"of": "From the gas over the saddle. It's for a free site and an ideal gas at 1 Torr, and holds while adsorbed molecules mostly desorb again. None is given where they would mostly fill the site.", "rates": [{"celsius": 25, "log10_per_second": {"r²SCAN+rVV10": -18.8, "CCSD(T) on a cluster": -24.5, "HSE06-D3(BJ)": -21.4, "rev-vdW-DF2": -18.3, "RPBE": -25.5, "ωB97M-V on a cluster": -21.8}, "spread_in_decades": 6.2}, {"celsius": 250, "log10_per_second": {"r²SCAN+rVV10": -9.3, "CCSD(T) on a cluster": -12.6, "HSE06-D3(BJ)": -10.8, "rev-vdW-DF2": -9.0, "RPBE": -13.1, "ωB97M-V on a cluster": -11.0}, "spread_in_decades": 3.6}, {"celsius": 600, "log10_per_second": {"r²SCAN+rVV10": -4.2, "CCSD(T) on a cluster": -6.1, "HSE06-D3(BJ)": -5.1, "rev-vdW-DF2": -4.0, "RPBE": -6.5, "ωB97M-V on a cluster": -5.2}, "spread_in_decades": 2.1}]}, {"of": "From the path's start over the saddle. The molecule can desorb instead, so this doesn't rank gases by how readily they react.", "rates": [{"celsius": 25, "log10_per_second": {"r²SCAN+rVV10": -12.0, "CCSD(T) on a cluster": null, "HSE06-D3(BJ)": -14.7, "rev-vdW-DF2": -11.3, "RPBE": null, "ωB97M-V on a cluster": null}}]}]}, "notes": ["A separate search over sites and conformers found no product of this equation alone that lies more than 0.05 eV below this path's."], "states": {"about": "All of these are r²SCAN+rVV10's, unless a key names another method. An atom's number is its place in the cell, and a bonded neighbour is any atom within about 1.3 times the sum of the covalent radii, which at a saddle can be a mere contact. Energies count from the surface before the step, with any arriving gas far away. An imaginary wavenumber is from DFT's curvature along a direction that the optimiser's model gave, so its size is roughly a lower limit. Stiff vibrations are the harmonic ones above 1300 cm⁻¹, of the atoms around the reacting bonds alone. A slab's gap and edges are those of the whole thin slab at its k-points, surface states and underside included, so they aren't the material's own. Where a molecule has no bound empty level, its LUMO is a state of its box. The dipole is the whole cell's, and is positive where its positive end is on top. Bader's charges are from VASP's smooth valence density, in basins that critic2 found, and in tests lay up to 0.23 e from those of our DFT code (about 6% of Si's, and 10% of H's). ", "in_order": [{"state": "the surface before the step", "is": "a minimum", "lengths_Å": {"Si85–H109": 1.49}, "stiff_vibrations_per_cm": [2177], "bonded_neighbours_Å": {"Si85": "H109 1.49, C82 1.88, C83 1.88, C73 1.88", "H109": "Si85 1.49"}, "bader_charges_e": {"Si85": 2.73, "H109": -0.65}, "gap_eV": {"r²SCAN+rVV10": 2.84, "HSE06-D3(BJ)": 3.44}, "band_edges_from_the_vacuum_eV": {"r²SCAN+rVV10": {"highest_filled": -6.13, "lowest_empty": -3.29}, "HSE06-D3(BJ)": {"highest_filled": -6.51, "lowest_empty": -3.07}}, "dipole_e_Å": -1.04}, {"state": "the arriving gas", "is": "a molecule of HF", "lengths_Å": {"F121–H122": 0.92}, "stiff_vibrations_per_cm": [4055], "bonded_neighbours_Å": {"F121": "H122 0.92", "H122": "F121 0.92"}, "bader_charges_e": {"F121": -0.77, "H122": 0.77}, "homo_lumo_gap_eV": {"r²SCAN+rVV10": 9.72, "HSE06-D3(BJ)": 10.73}}, {"state": "the path's start", "is": "a minimum", "energy_eV": -0.12, "lengths_Å": {"Si85–F121": 3.93, "H109–H122": 1.69, "F121–H122": 0.93, "Si85–H109": 1.5}, "stiff_vibrations_per_cm": [2121, 3862], "bonded_neighbours_Å": {"Si85": "H109 1.50, C73 1.87, C82 1.87, C83 1.87", "H109": "Si85 1.50", "F121": "H122 0.93", "H122": "F121 0.93"}, "bader_charges_e": {"Si85": 2.74, "H109": -0.67, "F121": -0.79, "H122": 0.76, "sum over the atoms from the gas": -0.03}, "gap_eV": {"r²SCAN+rVV10": 2.84, "HSE06-D3(BJ)": 3.44}, "dipole_e_Å": -1.35}, {"state": "the saddle", "is": "a saddle", "energy_eV": 1.35, "lengths_Å": {"Si85–F121": 2.09, "H109–H122": 0.91, "F121–H122": 1.24, "Si85–H109": 1.74}, "angles_deg": {"H122–F121–Si85": 61, "H109–Si85–F121": 65, "F121–H122–H109": 152, "Si85–H109–H122": 82}, "imaginary_wavenumber_per_cm": 866, "stiff_vibrations_per_cm": [1608, 2421], "bonded_neighbours_Å": {"Si85": "H109 1.74, H122 1.84, C73 1.86, C82 1.87, C83 1.90, F121 2.09", "H109": "H122 0.91, Si85 1.74", "F121": "H122 1.24, Si85 2.09", "H122": "H109 0.91, F121 1.24, Si85 1.84"}, "bader_charges_e": {"Si85": 2.78, "H109": -0.45, "F121": -0.78, "H122": 0.41}, "gap_eV": {"r²SCAN+rVV10": 2.81, "HSE06-D3(BJ)": 3.41}, "dipole_e_Å": -1.07}, {"state": "the path's end", "is": "a minimum", "energy_eV": -1.41, "lengths_Å": {"Si85–F121": 1.61, "H109–H122": 0.74, "F121–H122": 3.04, "Si85–H109": 5.09}, "stiff_vibrations_per_cm": [4362], "bonded_neighbours_Å": {"Si85": "F121 1.61, C82 1.86, C73 1.86, C83 1.86", "H109": "H122 0.74", "F121": "Si85 1.61", "H122": "H109 0.74"}, "bader_charges_e": {"Si85": 2.92, "H109": -0.03, "F121": -0.86, "H122": 0.03}, "gap_eV": {"r²SCAN+rVV10": 2.82, "HSE06-D3(BJ)": 3.42}, "dipole_e_Å": -1.14}, {"state": "the surface after the step", "is": "a minimum", "lengths_Å": {"Si85–F121": 1.61}, "bonded_neighbours_Å": {"Si85": "F121 1.61, C82 1.86, C73 1.86, C83 1.86", "F121": "Si85 1.61"}, "bader_charges_e": {"Si85": 2.92, "F121": -0.86}, "gap_eV": {"r²SCAN+rVV10": 2.82, "HSE06-D3(BJ)": 3.42}, "band_edges_from_the_vacuum_eV": {"r²SCAN+rVV10": {"highest_filled": -6.31, "lowest_empty": -3.49}, "HSE06-D3(BJ)": {"highest_filled": -6.71, "lowest_empty": -3.29}}, "dipole_e_Å": -1.14}, {"state": "the leaving gas", "is": "a molecule of H₂", "lengths_Å": {"H109–H122": 0.74}, "stiff_vibrations_per_cm": [4381], "bonded_neighbours_Å": {"H109": "H122 0.74", "H122": "H109 0.74"}, "bader_charges_e": {"H109": 0.03, "H122": -0.03}, "homo_lumo_gap_eV": {"r²SCAN+rVV10": 10.86, "HSE06-D3(BJ)": 11.46}}]}, "structures": {"about": "Positions in Å of the reacting groups and the atoms that hold them, with the vacuum along +z. The minima and saddles are r²SCAN+rVV10's. The slab is periodic in its plane, so two bonded atoms may be printed a cell apart.", "the path's start": "C73 -0.89 4.61 14.65; C82 -3.55 3.07 14.65; C83 -3.55 6.15 14.65; Si85 -2.66 4.61 15.24; H109 -2.68 4.63 16.74; F121 -1.92 3.36 18.89; H122 -2.20 3.85 18.15", "the saddle": "C73 -0.88 4.61 14.70; C82 -3.56 3.07 14.70; C83 -3.54 6.14 14.63; Si85 -2.65 4.59 15.28; H109 -3.05 5.37 16.78; F121 -2.06 3.54 16.99; H122 -2.64 4.63 17.12", "the path's end": "C73 -0.89 4.61 14.65; C82 -3.55 3.08 14.65; C83 -3.55 6.15 14.65; Si85 -2.66 4.61 15.23; H109 -3.75 6.53 19.83; F121 -2.66 4.61 16.84; H122 -3.37 6.01 19.45"}, "notes_on_the_results": {"doubts": ["It ends on a hexagonally stacked bilayer, which is one of this polytype's two sorts of terrace."]}, "run_times": ["search for the step's paths with the learned potential PET-MAD and D3(BJ) (122 atoms): 826 s on 16 vCPUs (AMD EPYC).", "starts for a second search with the learned potential PET-MAD and D3(BJ) (122 atoms): 219 s on 8 vCPUs (Intel Xeon).", "searches for saddles and their ends with a learned potential, and not DFT (122 atoms): 32 s on one shared H100.", "single points on a second search's paths with the learned potential PET-MAD and D3(BJ) (122 atoms): 81 s on 4 vCPUs (AMD EPYC).", "search for the lowest product with the learned potential PET-MAD and D3(BJ) (122 atoms): 201 s on 16 vCPUs (AMD EPYC).", "first guesses at the step's saddles with the learned potential PET-MAD and D3(BJ) (122 atoms): 516 s on 16 vCPUs (Intel Xeon).", "relaxations with a learned potential, and not DFT (120 atoms): 17 s on one shared H100.", "checks of the proposed structures with the learned potential PET-MAD and D3(BJ) (122 atoms): 43 s on 8 vCPUs (AMD EPYC).", "single points of a molecule or a capped cluster in HSE06-D3(BJ), ωB97M-V, r²SCAN+rVV10, in a triple-zeta basis, in PySCF, 7 runs (2 to 16 atoms): 4 to 109 s each on 8 vCPUs (AMD EPYC).", "CCSD(T) of a molecule or a capped cluster in a triple-zeta basis, with MP2 in a quadruple-zeta one, in PySCF, 7 runs (2 to 16 atoms): 4 to 131 s each on 8 vCPUs (AMD EPYC)."]}